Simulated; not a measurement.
{"formula": "BaTi4O9", "space_group": "Pmmn", "property": "barrier to an ion's migration", "of": {"ion": "Ba", "charge": 2, "mechanism": "vacancy", "path": "the easiest"}, "method": {"name": "r²SCAN in a supercell, on paths from nudged elastic bands in the learned potential PET-MAD", "program": "The DFT code, with UPET 0.3.1 and ASE 3.30 for the paths", "known_error": "For doubly charged ions in crystals without moments we have compared only four barriers with measurements, which plain r²SCAN missed by 0.1 to 0.3 eV, three of them too low."}, "notes": ["The barrier is the least energy, above the lowest form of one isolated vacancy, at which the hops that were found join into an endless path. The energy to make the vacancy, its binding to other defects, and zero-point motion are left out.", "The supercell has 112 atoms and repeats every 9.9 Å, with the crystal's lattice held. The vacancy is made by removing Ba²⁺, against a uniform background charge, so no polaron goes with it.", "The potential's own figures and the size corrections come from structures that the learned potential PET-MAD relaxed and DFT didn't. The potential was trained on r²SCAN, and has no notion of charge.", "Each energy has its own size correction, for the strain between the defect and its periodic copies, which the potential finds in a cell of 224 atoms. By a sum over point charges, the charge's interaction with its copies makes the barrier too high by about 0.9 eV divided by the static permittivity, which wasn't calculated.", "The search follows a limited number of forms and hops, and can miss a lower path.", "Fixed settings of the search for hops, unless a run says otherwise: BFGS relaxes the defect's forms to 0.015 eV/Å or for 150 steps, whichever comes first. Each hop is first relaxed halfway along, in up to 5 of the roomiest ways past the atoms in between. Only hops that may bear on a barrier, and a few more, get a band, by one of those ways. Another way gets one only if its middle lies below that band's top, so a lower way can be missed. A band starts with 5 to 9 images between its ends, and has springs of 1 eV/Å² and the improved tangent. FIRE moves it to 0.3 eV/Å or for 25 steps, and then, with its top image climbing and looser limits for the others, to 0.04 eV/Å or for 80 steps. A band that passes a resting place is split there. A top image that hasn't settled is then moved on its own, by BFGS. A hop is given up if its ends relax to other places, if over 0.12 eV/Å is left on its top image, or if an atom jumps over 2.2 Å between images. In a larger cell BFGS relaxes each form and saddle to 0.01 eV/Å or for 110 steps, with a saddle kept from moving along its band. Any band still running 120 minutes into the search is stopped, and so is any relaxation at 180 minutes.", "Fixed settings of DFT's correction of a hop: it takes up to 10 quasi-Newton steps, which start from the potential's force constants and move no atom over 0.2 Å. They end once the next is predicted to change the energy by under 0.02 eV, or 0.06 after the last that is allowed, and that change is added. A saddle whose first forces reach 0.15 eV/Å (rms) is also tested by a step off it, if any step is left.", "The remaining notes are on the crystal's structure and ground state.", "In a wide-gap oxide of Ti, V, Nb, Ta, Mo or W, the gap in r²SCAN is typically 0 to 15% below the measured edge of absorption, by our tests."], "values": {"barrier_eV": 1.52, "path_crosses_the_crystal": "along a", "hops_calculated_in_DFT": [{"between": "two Ba sites", "length_Å": 3.79, "direction": "along a", "saddle_above_the_lowest_form_eV": 1.52}], "neighbours_of_the_moving_ion": {"at_the_limiting_saddle": "5 O at 2.40 to 2.60 Å and 4 Ti at 3.29 to 3.43 Å", "nearest_other_atom_there": "O at 3.98 Å", "nearest_O_there_had_they_not_moved": "2.17 to 2.41 Å", "nearest_O_when_it_is_on_its_lattice_site": "10 at 2.84 to 3.09 Å"}, "size_correction_in_the_barrier_eV": 0.0, "by_the_learned_potential_alone": {"barrier_eV": 1.76, "energies_along_the_limiting_hop_without_size_correction_eV": [0.0, 0.3, 1.15, 1.76, 1.17, 0.31, 0.0], "limiting_hop_bows_by_Å": 0.0}}, "structure": {"origin_choice": 2, "cell": {"a": 3.786, "b": 14.571, "c": 6.323}, "sites": [["Ba", "2a", 0.25, 0.25, 0.2118], ["Ti", "4e", 0.25, 0.538, 0.695], ["Ti", "4e", 0.25, 0.6284, 0.248], ["O", "2b", 0.25, 0.75, 0.1604], ["O", "4e", 0.25, 0.0104, 0.3485], ["O", "4e", 0.25, 0.0994, 0.7593], ["O", "4e", 0.25, 0.5956, 0.938], ["O", "4e", 0.25, 0.6511, 0.5431]], "relaxed_in": "r²SCAN", "starting_structure": "a calculated one from the Materials Project"}, "ground_state": {"method": "r²SCAN", "program": "dft", "energy_above_hull_meV_per_atom": 9, "magnetic_order": "none"}, "notes_on_the_results": {"notes": ["For the vacancy, DFT's energy is that of a structure which the potential relaxed and DFT didn't, since DFT's forces on it were already small.", "On the potential's vacancy and saddle, r²SCAN found forces of 0.06 eV/Å (rms). Relaxing the saddle in r²SCAN moved atoms by up to 0.06 Å. That took 1 step for the saddle.", "No barrier is given for all three directions, since Ba's sites don't join up in all three directions by hops of up to 6.3 Å, the longest that the search follows.", "In the supercell the potential has 1.76 eV for the saddle that limits its own easiest path, and on the same structures, with no atom moved, a second potential, PET-OMat, has 1.78 eV."]}, "run_times": {"this_property": ["The learned potential PET-MAD, relaxations and nudged elastic bands for a vacancy's hops, then single points of the smaller cell in PET-OMat (111 atoms, at least 1 path, minima and saddles relaxed again with 223 atoms): 2.2 min on 16 vCPUs (AMD EPYC).", "The learned potential PET-MAD, finite-difference Hessian to precondition DFT's steps, 2 runs (111 atoms): 1.8 to 2.0 min each on 4 vCPUs (Intel Xeon).", "r²SCAN single point, 3 runs (111 atoms, 1 k-point, charged cell): 44 to 51 s each on 4 vCPUs (AMD EPYC), summing to 2.4 min.", "Together these used 59 vCPU-minutes."]}}